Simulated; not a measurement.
{"series": "Selective deposition: a molecule's loss from a layer of each inhibitor on bare Ru(10-10), by heat", "what_changes": "the inhibitor", "about": "These values are gathered from the members' own records, and the series may have further members that aren't given here. A pair of members is compared in the methods that have both. The methods disagree on it if two put it in opposite orders, each by more than any stated margin, and it's otherwise too close to tell if one is within that margin. Signs are counted likewise. A percentage is null where the mean size is within the margin. Agreement between methods doesn't show that they're right.", "quantities": [{"quantity": "the energy of the fastest reaction's top, from the reactants, in eV", "methods_and_checks": ["Each member is the first loss from one small, full layer, of a molecule from its better-held half (or of the nearest pairs, for a disulfide). A molecule's going back as it came is left out of the losses by heat. Which sorts were searched depends on what lies near those molecules, such as a proton of the face's, so a difference between members may be their packings' doing. A lower path, or another reaction altogether, may exist. Plane-wave PAW DFT on slabs in the DFT code. Learned potentials proposed the structures, r²SCAN+rVV10 converged them, and any other method is a single point on those. Energies have no zero-point terms. The fastest of the searched reactions is taken for each member, by transition-state theory at 250 °C and 10 Pa, so its sort can change along the series. No rate can exceed the gas's collisions with a site. A star marks what is bound to the surface, and an amorphous face is one small patch, whose sites may not be typical. A product can fall back until its by-product leaves, or until a further step uses it up, which is assumed to take a second. An H atom that splits off an arriving molecule on a metal is assumed not to return. This method's transition states missed our check against measurements: r²SCAN+rVV10 put 18 of 19, mostly of small molecules on silicon and metals, lower against the gas than experiments do, and was off by 0.38 eV on average (76% of their mean size, or 3.7 decades in a rate at 250 °C), and rev-vdW-DF2 by 0.30 eV (59%). A second check judged r²SCAN+rVV10's mean errors by pass marks that we fixed beforehand. Its measurements are mostly of small molecules, and its desorptions mostly of weakly bound ones, near 200 K. The 55 free-energy barriers to desorption from metals were 22% off, mostly too high, which passes, but is no better than guessing one value for all (rev-vdW-DF2 was 30% off, mostly too low, and misses). Without Au and Ag r²SCAN+rVV10's error is 32%, which would miss. The 31 on bare oxides and graphite were 18% off, which passes (rev-vdW-DF2 was 29% off, and misses). The 20 prefactors of desorption were 1.5 decades off, mostly too high, which only just passes, but is no better than guessing one value for all. The 16 free-energy barriers to a first reaction on metals were 26% off, mostly too low, which misses (rev-vdW-DF2 was 26% off, mostly too low, and misses). The 14 free-energy barriers to a layer's decomposition on metals were 51% off, mostly too high, which misses, and is no better than guessing one value for all (rev-vdW-DF2 was 50% off, and misses). The worst was four times too high, in a perfect layer that left its fragments no free site, and 3 more layers gave no value. The 10 chances that a precursor reacts at a collision were 4.2 decades off, too high in 8, which misses, and is no better than guessing one value for all (rev-vdW-DF2 was 4.0 decades off, too high in 8, and misses). About half of those references are our estimates from the dose that saturates a face, whereas the calculation is for its best site. The 12 chances that H₂ or CH₄ reacts at a collision with a metal were 1.6 decades off, too high in 12, which passes (rev-vdW-DF2 was 1.0 decades off, too high in 10, and passes). The 43 full layers' densities were 27% off, which misses. On metals the outcome was right for 42 of 43 molecules that react on heating, and 18 of 27 that leave whole, which misses. Another 5 of its slowest cases hadn't ended. No rate was checked for a precursor of Mo, Ru or Hf, on a native oxide, or for any precursor on a layer. These are calculated steps on ideal slabs, and no forecast of whether or where a film grows, even where the methods agree. A rule that we built on such steps called 22 of 50 published cases of selective deposition rightly (44%), where always saying “no selectivity” gets 25."], "members": [{"member": "BuSH [butanethiol]", "note": "C₄H₉S* → C₄H₉* + S*. A stretch of its way has no located saddle, and a higher one may lie there. One of its bonds parts where no saddle was located, so its saddle is that of another stage. The layer is crowded, in that its weakest molecule gains 1.6 eV less than a lone one in r²SCAN+rVV10. Any one molecule's loss can relieve that, so a fast loss may only thin the layer. In C₄H₉S* → C₄H₉* + S* nothing was followed to the gas. Its products lie where the path ended, which may be far above their lowest places. So the molecule may decompose nearly as fast as it crosses that top.", "r²SCAN+rVV10": 0.83, "rev-vdW-DF2": 0.73, "optB88-vdW": 0.68}, {"member": "SiMe₃(NMe₂) [(dimethylamino)trimethylsilane]", "note": "C₅H₁₄NSi* → CH₂* + C₄H₁₂NSi*. In C₅H₁₄NSi* → CH₂* + C₄H₁₂NSi* nothing was followed to the gas. Its products lie where the path ended, which may be far above their lowest places. So the molecule may decompose nearly as fast as it crosses that top. Only the scission of one of each molecule's Si–C bonds was searched. Its other bonds may part far sooner.", "r²SCAN+rVV10": 0.27, "rev-vdW-DF2": 0.23, "optB88-vdW": 0.28}], "agreement": {"margin": 0.03, "all methods": {"on_each_member's_sign": {"agree": 2, "disagree": 0}, "on_each_pair's_order": {"agree": 1, "disagree": 0}}, "rev-vdW-DF2 against r²SCAN+rVV10": {"on_each_member's_sign": {"agree": 2, "disagree": 0}, "on_each_pair's_order": {"agree": 1, "disagree": 0}, "mean_difference": -0.07, "mean_absolute_difference_as_percent_of_the_mean_size": 12.7, "mean_absolute_difference_in_changes_between_members_as_percent_of_their_mean_size": 10.7}, "optB88-vdW against r²SCAN+rVV10": {"on_each_member's_sign": {"agree": 2, "disagree": 0}, "on_each_pair's_order": {"agree": 1, "disagree": 0}, "mean_difference": -0.07, "mean_absolute_difference_as_percent_of_the_mean_size": 14.5, "mean_absolute_difference_in_changes_between_members_as_percent_of_their_mean_size": 28.6}}}]}